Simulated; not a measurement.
{"series": "Core levels after adsorption of the chlorosilanes on bare anatase TiO₂(101)", "what_changes": "the number of Cl", "about": "These values are gathered from the members' own records, and the series may have further members that aren't given here. A pair of members is compared in the methods that have both. The methods disagree on it if two put it in opposite orders, each by more than any stated margin, and it's otherwise too close to tell if one is within that margin. Signs are counted likewise. A percentage is null where the mean size is within the margin. Agreement between methods doesn't show that they're right.", "quantities": [{"quantity": "Si 2p3/2 binding energy from the clean face's vacuum level, in eV", "methods_and_checks": ["Plane-wave PAW DFT in VASP 6.6.1, as the difference of total energies with and without a core hole, corrected on a surface for the hole's periodic images. Each functional takes the same structure, which r²SCAN+rVV10 in our DFT code relaxed, mostly from a learned potential's proposal. Each element's binding energies are tied to one measured line, so the functionals' agreement on their size shows little, and it's their changes between members that test them. The runs have a frozen core, and on our test molecules r²SCAN's 2p shifts of Al, Si, P and S were on average 6 to 7% larger than all-electron PySCF's, by up to 0.6 eV, and some metals' were off by as large a share or more. A small shift whose initial- and final-state parts nearly cancel can be off by a larger one. A member with unlike atoms of an element gives the sort that its note names. Unless the quantity names an element, that atom can be of another element from one member to the next, as the one that binds comes first. Outside metals each face has its own zero, its vacuum level, so a change of binding energy between faces includes that of their potentials, and spectra wouldn't show it as it stands. Members can differ in their site and coverage, and their own records have the known errors."], "members": [{"member": "SiH2Cl2", "note": "2p3/2 of Si in SiH2Cl2, bonded to 2 H and 2 Cl; its sort is unchecked against measurements", "r²SCAN": 108.38, "HSE06": 108.47, "PBEsol": 108.18}, {"member": "SiHCl3", "note": "2p3/2 of Si in SiHCl3, bonded to H and 3 Cl; its sort is unchecked against measurements", "r²SCAN": 108.93, "HSE06": 109.04, "PBEsol": 108.69}], "agreement": {"margin": 0.1, "all methods": {"on_each_member's_sign": {"agree": 2, "disagree": 0}, "on_each_pair's_order": {"agree": 1, "disagree": 0}}, "HSE06 against r²SCAN": {"on_each_member's_sign": {"agree": 2, "disagree": 0}, "on_each_pair's_order": {"agree": 1, "disagree": 0}, "mean_difference": 0.1, "mean_absolute_difference_as_percent_of_the_mean_size": 0.1, "mean_absolute_difference_in_changes_between_members_as_percent_of_their_mean_size": 3.6}, "PBEsol against r²SCAN": {"on_each_member's_sign": {"agree": 2, "disagree": 0}, "on_each_pair's_order": {"agree": 1, "disagree": 0}, "mean_difference": -0.22, "mean_absolute_difference_as_percent_of_the_mean_size": 0.2, "mean_absolute_difference_in_changes_between_members_as_percent_of_their_mean_size": 7.3}}}, {"quantity": "shift of the named atom's line from the free molecule's, in eV", "methods_and_checks": ["Plane-wave PAW DFT in VASP 6.6.1, as the difference of total energies with and without a core hole, corrected on a surface for the hole's periodic images. Each functional takes the same structure, which r²SCAN+rVV10 in our DFT code relaxed, mostly from a learned potential's proposal. Each element's binding energies are tied to one measured line, so the functionals' agreement on their size shows little, and it's their changes between members that test them. The runs have a frozen core, and on our test molecules r²SCAN's 2p shifts of Al, Si, P and S were on average 6 to 7% larger than all-electron PySCF's, by up to 0.6 eV, and some metals' were off by as large a share or more. A small shift whose initial- and final-state parts nearly cancel can be off by a larger one. A member with unlike atoms of an element gives the sort that its note names. Unless the quantity names an element, that atom can be of another element from one member to the next, as the one that binds comes first. Outside metals each face has its own zero, its vacuum level, so a change of binding energy between faces includes that of their potentials, and spectra wouldn't show it as it stands. Members can differ in their site and coverage, and their own records have the known errors."], "members": [{"member": "SiH2Cl2", "note": "2p3/2 of Si in SiH2Cl2, bonded to 2 H and 2 Cl; counted from free SiH2Cl2's Si bonded to 2 H and 2 Cl; its sort is unchecked against measurements", "r²SCAN": -0.47, "HSE06": -0.42, "PBEsol": -0.55}, {"member": "SiHCl3", "note": "2p3/2 of Si in SiHCl3, bonded to H and 3 Cl; counted from free SiHCl3's Si bonded to H and 3 Cl; its sort is unchecked against measurements", "r²SCAN": -0.61, "HSE06": -0.57, "PBEsol": -0.69}], "agreement": {"margin": 0.1, "all methods": {"on_each_member's_sign": {"agree": 2, "disagree": 0}, "on_each_pair's_order": {"agree": 1, "disagree": 0}}, "HSE06 against r²SCAN": {"on_each_member's_sign": {"agree": 2, "disagree": 0}, "on_each_pair's_order": {"agree": 1, "disagree": 0}, "mean_difference": 0.045, "mean_absolute_difference_as_percent_of_the_mean_size": 8.3, "mean_absolute_difference_in_changes_between_members_as_percent_of_their_mean_size": 7.1}, "PBEsol against r²SCAN": {"on_each_member's_sign": {"agree": 2, "disagree": 0}, "on_each_pair's_order": {"agree": 1, "disagree": 0}, "mean_difference": -0.08, "mean_absolute_difference_as_percent_of_the_mean_size": 14.8, "mean_absolute_difference_in_changes_between_members_as_percent_of_their_mean_size": 0.0}}}, {"quantity": "Cl 2p3/2 binding energy from the clean face's vacuum level, in eV", "methods_and_checks": ["Plane-wave PAW DFT in VASP 6.6.1, as the difference of total energies with and without a core hole, corrected on a surface for the hole's periodic images. Each functional takes the same structure, which r²SCAN+rVV10 in our DFT code relaxed, mostly from a learned potential's proposal. Each element's binding energies are tied to one measured line, so the functionals' agreement on their size shows little, and it's their changes between members that test them. The runs have a frozen core, and on our test molecules r²SCAN's 2p shifts of Al, Si, P and S were on average 6 to 7% larger than all-electron PySCF's, by up to 0.6 eV, and some metals' were off by as large a share or more. A small shift whose initial- and final-state parts nearly cancel can be off by a larger one. A member with unlike atoms of an element gives the sort that its note names. Unless the quantity names an element, that atom can be of another element from one member to the next, as the one that binds comes first. Outside metals each face has its own zero, its vacuum level, so a change of binding energy between faces includes that of their potentials, and spectra wouldn't show it as it stands. Members can differ in their site and coverage, and their own records have the known errors."], "members": [{"member": "SiH2Cl2", "note": "2p3/2 of Cl in SiH2Cl2, bonded to Si, and to Ti of the surface; its sort is unchecked against measurements", "r²SCAN": 206.03, "HSE06": 206.05, "PBEsol": 205.93}, {"member": "SiHCl3", "note": "2p3/2 of Cl in SiHCl3, bonded to Si, and to Ti of the surface; its sort is unchecked against measurements", "r²SCAN": 206.01, "HSE06": 206.04, "PBEsol": 205.9}], "agreement": {"margin": 0.1, "all methods": {"on_each_member's_sign": {"agree": 2, "disagree": 0}, "on_each_pair's_order": {"agree": 0, "disagree": 0, "too_close_to_tell": 1}}, "HSE06 against r²SCAN": {"on_each_member's_sign": {"agree": 2, "disagree": 0}, "on_each_pair's_order": {"agree": 0, "disagree": 0, "too_close_to_tell": 1}, "mean_difference": 0.025, "mean_absolute_difference_as_percent_of_the_mean_size": 0.0, "mean_absolute_difference_in_changes_between_members_as_percent_of_their_mean_size": null}, "PBEsol against r²SCAN": {"on_each_member's_sign": {"agree": 2, "disagree": 0}, "on_each_pair's_order": {"agree": 0, "disagree": 0, "too_close_to_tell": 1}, "mean_difference": -0.105, "mean_absolute_difference_as_percent_of_the_mean_size": 0.1, "mean_absolute_difference_in_changes_between_members_as_percent_of_their_mean_size": null}}}, {"quantity": "shift from the substrate's own line, of a surface atom that the species has changed, in eV", "methods_and_checks": ["Plane-wave PAW DFT in VASP 6.6.1, as the difference of total energies with and without a core hole, corrected on a surface for the hole's periodic images. Each functional takes the same structure, which r²SCAN+rVV10 in our DFT code relaxed, mostly from a learned potential's proposal. Each element's binding energies are tied to one measured line, so the functionals' agreement on their size shows little, and it's their changes between members that test them. The runs have a frozen core, and on our test molecules r²SCAN's 2p shifts of Al, Si, P and S were on average 6 to 7% larger than all-electron PySCF's, by up to 0.6 eV, and some metals' were off by as large a share or more. A small shift whose initial- and final-state parts nearly cancel can be off by a larger one. A member with unlike atoms of an element gives the sort that its note names. Unless the quantity names an element, that atom can be of another element from one member to the next, as the one that binds comes first. Outside metals each face has its own zero, its vacuum level, so a change of binding energy between faces includes that of their potentials, and spectra wouldn't show it as it stands. Members can differ in their site and coverage, and their own records have the known errors."], "members": [{"member": "SiH2Cl2", "note": "2p3/2 of surface Ti bonded to 5 O, and to Cl of the species; its sort is unchecked against measurements", "r²SCAN": -0.11, "HSE06": -0.17, "PBEsol": -0.1}, {"member": "SiHCl3", "note": "2p3/2 of surface Ti bonded to 5 O, and to Cl of the species; its sort is unchecked against measurements", "r²SCAN": -0.11, "HSE06": -0.17, "PBEsol": -0.11}], "agreement": {"margin": 0.1, "all methods": {"on_each_member's_sign": {"agree": 1, "disagree": 0, "too_close_to_tell": 1}, "on_each_pair's_order": {"agree": 0, "disagree": 0, "too_close_to_tell": 1}}, "HSE06 against r²SCAN": {"on_each_member's_sign": {"agree": 2, "disagree": 0}, "on_each_pair's_order": {"agree": 0, "disagree": 0, "too_close_to_tell": 1}, "mean_difference": -0.06, "mean_absolute_difference_as_percent_of_the_mean_size": 54.5, "mean_absolute_difference_in_changes_between_members_as_percent_of_their_mean_size": null}, "PBEsol against r²SCAN": {"on_each_member's_sign": {"agree": 1, "disagree": 0, "too_close_to_tell": 1}, "on_each_pair's_order": {"agree": 0, "disagree": 0, "too_close_to_tell": 1}, "mean_difference": 0.005, "mean_absolute_difference_as_percent_of_the_mean_size": 4.5, "mean_absolute_difference_in_changes_between_members_as_percent_of_their_mean_size": null}}}]}